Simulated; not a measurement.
{"formula": "K3Ca2BiO6", "space_group": "C2/m", "property": "relaxed structure and formation energy", "method": {"name": "r²SCAN", "program": "dft", "known_error": "On oxides and halides in our tests, it missed measured formation enthalpies by 0.07 eV per atom and volumes by 1% on average. Its competing phases and elements may have used any of our builds. Put on one zero, their energies agreed within 0.13 meV per atom in nine of ten, but about one magnetic run in fifty ended in another state."}, "notes": ["A learned potential took the relaxation's first steps, and DFT finished it. No distortion of lower symmetry was looked for, except any that an order of spins or orbitals brings, so the crystal may be unstable against one.", "The values with spin–orbit coupling rest on a further run, with no atom moved. All the others leave it out. In our tests on four compounds of Pb, formation energies lay 0.12 eV per atom below measured enthalpies on average without the coupling, and 0.03 below with it.", "The hull is built from a list of measured and predicted phases of these elements, in the same method. Most of those were relaxed by a learned potential and then loosely by DFT, which in a few left the potential's cell as it was.", "Without spin–orbit coupling, which lowers free atoms of Tl, Pb, Bi and Po, the cohesive energy is too high.", "A label such as K1 counts that element's sites, in the structure's order.", "The formation energy is relative to bcc K, fcc Ca, rhombohedral Bi and O₂ molecules.", "Our list of phases has no other structure of this formula, so none was compared.", "The gap in r²SCAN is typically 20 to 30% too narrow, by our tests."], "values": {"formation_energy_eV_per_atom": -2.076, "energy_above_hull_meV_per_atom": 0, "cohesive_energy_eV_per_atom": 4.25, "band_gap_eV": 2.32, "gap_is_direct": false, "least_direct_gap_eV": 2.53, "density_g_per_cm3": 4.42, "volume_Å3_per_atom": 15.74, "magnetic_order": "none", "formation_energy_with_spin_orbit_eV_per_atom": -2.038, "band_gap_with_spin_orbit_eV": 2.35, "least_direct_gap_with_spin_orbit_eV": 2.55, "dimensions_of_bonding": 3, "is_polar": false, "nearest_neighbours_Å": {"Bi–O": 2.16, "Ca–O": 2.39, "K–O": 2.69}, "neighbours": {"K1": "6 O (4 at 2.69 and 2 at 2.88 Å) [KO₆ octahedron, angles 71 to 109°]", "K2": "6 O (2 at 2.70, 2 at 2.72 and 2 at 2.85 Å) [KO₆ octahedron, angles 71 to 105°]", "Ca": "6 O at 2.39 Å [CaO₆ octahedron, angles 77 to 98°]", "Bi": "6 O at 2.16 Å [BiO₆ octahedron, angles 87 to 93°]", "O1": "1 Bi at 2.16 Å, 2 Ca at 2.39 Å and 3 K (2 at 2.72 and 1 at 2.88 Å)", "O2": "1 Bi at 2.16 Å, 2 Ca at 2.39 Å and 3 K (1 at 2.69, 1 at 2.70 and 1 at 2.85 Å)"}, "shortest_distances_of_other_pairs_Å": {"K–K": 3.39, "Ca–Ca": 3.43, "Ca–Bi": 3.44, "K–Ca": 3.64, "K–Bi": 3.66}, "lowest_mixture_of_other_formulas": [{"formula": "K3BiO4", "space_group": "P-1", "share_of_atoms": 0.667, "formation_energy_eV_per_atom": -1.434, "structure_is_from": "the Materials Project"}, {"formula": "CaO", "space_group": "Fm-3m", "share_of_atoms": 0.333, "formation_energy_eV_per_atom": -3.219, "structure_is_from": "the Materials Project"}], "energy_above_that_mixture_meV_per_atom": -47}, "structure": {"cell": {"a": 5.954, "b": 10.303, "c": 6.474, "beta": 107.94}, "sites": [["K", "2a", 0, 0, 0], ["K", "4g", 0, 0.3289, 0], ["Ca", "4h", 0, 0.1665, 0.5], ["Bi", "2d", 0, 0.5, 0.5], ["O", "4i", 0.2611, 0, 0.6914], ["O", "8j", 0.2158, 0.348, 0.6907]], "relaxed_in": "r²SCAN", "before_relaxation": {"source": "a calculated one from the Alexandria database", "space_group": "C2/m", "cell": {"a": 6.04, "b": 10.454, "c": 6.554, "beta": 108.02}, "sites": [["K", "2a", 0, 0, 0], ["K", "4g", 0, 0.3304, 0], ["Ca", "4h", 0, 0.1665, 0.5], ["Bi", "2d", 0, 0.5, 0.5], ["O", "4i", 0.259, 0, 0.6913], ["O", "8j", 0.2171, 0.347, 0.6913]]}}, "notes_on_the_results": {"notes": ["Through its 6 O, Ca shares edges with 3 Ca and 3 Bi. Through its 6 O, Bi shares edges with 6 Ca. That count leaves out K.", "The relaxed crystal is itself among the listed phases, one from Alexandria.", "No moments survive from a start with parallel spins.", "The band gap is indirect, from a point near k = (0.13, 1, 0.32) to Γ. The least direct gap lies at Γ. Here k is in the reciprocal axes of the conventional cell."]}, "run_times": {"relaxation_and_ground_state": ["The learned potential PET-MAD, first guess at the structure, which DFT may not use (12 atoms): 13 s on 4 vCPUs (AMD EPYC).", "r²SCAN single point, 3 runs (12 atoms): from 7 s (32 k-points) to 16 s (192 k-points) on 4 vCPUs, summing to 35 s.", "r²SCAN relaxation (12 atoms, 60 k-points, 5 steps): 32 s on 4 vCPUs (Intel Xeon Platinum 8259CL).", "r²SCAN single point with band energies, 2 runs (12 atoms, 60 k-points): 11 s (bands at 38 k-points) and 23 s (bands at 119 k-points) on 4 vCPUs (Intel Xeon 6975P-C).", "r²SCAN+SOC single point with band energies (12 atoms, 32 k-points, bands at 12 k-points): 18 s on 4 vCPUs (AMD EPYC).", "Together these used 8.8 vCPU-minutes."]}}